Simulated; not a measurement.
{"formula": "Sr2RhCu6Zn", "space_group": "C2/m", "property": "Bader charges", "method": {"name": "r²SCAN, with Bader's analysis of the density", "program": "our DFT code", "known_error": "In our tests on over 100 crystals, our DFT code's and VASP's mean charges of an element differed by 0.01 e in the median, and by about 0.3 e at most, in perchlorates, where our DFT code's match a calculation with all the electrons."}, "notes": ["Sites are numbered by element in the order of the structure's list, and are given only where an element's atoms differ by 0.05 e or more.", "A Bader charge is not an oxidation state: in a salt it's usually smaller, and in an alloy it also counts how the atoms share the space.", "Our own script averages the atoms' charges, and gives any maximum of the density on a bond between two like atoms of a non-metal or metalloid to those atoms.", "Electrons between the atoms, as in an electride, count as an atom's unless the density has a maximum there."], "structure": {"cell": {"a": 12.171, "b": 4.955, "c": 8.504, "beta": 133.69}, "sites": [["Sr", "4i", 0.2686, 0, 0.8221], ["Rh", "2a", 0, 0, 0], ["Cu", "4i", 0.2509, 0, 0.4107], ["Cu", "8j", 0.0309, 0.2477, 0.286], ["Zn", "2d", 0, 0.5, 0.5]], "relaxed_in": "r²SCAN", "starting_structure": "a calculated one from the Alexandria database"}, "values": {"mean_charges_e": {"Sr": 1.39, "Rh": -0.88, "Cu": -0.3, "Zn": -0.08}, "charges_of_unlike_sites_e": {"Cu1": -0.23, "Cu2": -0.34}, "mean_basin_volumes_Å3": {"Sr": 19.6, "Rh": 24.8, "Cu": 17.1, "Zn": 18.7}}, "ground_state": {"method": "r²SCAN", "program": "our DFT code", "energy_above_hull_meV_per_atom": 68, "magnetic_order": "none"}, "run_times": {"this_property": ["Our DFT code, r²SCAN single point with Bader charges (10 atoms, 500 k-points): 36 s on 16 vCPUs (Intel Xeon)."]}}